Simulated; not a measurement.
{"formula": "Cs2Be2O3", "space_group": "P2_1/c", "property": "band gap", "method": {"name": "HSE06, without phonons or spin–orbit coupling, but for the values that name the coupling", "program": "dft", "known_error": "In our tests on four oxides of alkali or alkaline-earth metals to which it gave over 4 eV, HSE06 was 1.0 to 1.7 eV narrower than the measured band gap."}, "notes": ["HSE06's band edges were sought on its k-mesh, at points where the ground state's bands lie at or near their edges, and where its own levels pointed to a narrower gap. So a place that symmetry doesn't fix is usually taken from those bands, and is only rough.", "Coordinates of k are in the reciprocal axes of the conventional cell.", "In hindsight, the tests on four oxides probably overstate HSE06's error by about a fifth, since for Li₂O and CaO they set its indirect gap against a measured one that is probably direct. With its direct gaps for those two, HSE06 is about 0.8 to 1.35 eV too narrow."], "caution": "The crystal's structure or ground state is in some doubt; see the notes after the results.", "structure": {"cell": {"a": 4.967, "b": 9.46, "c": 6.77, "beta": 115.24}, "sites": [["Cs", "4e", 0.2299, 0.1542, 0.4326], ["Be", "4e", 0.3014, 0.5041, 0.5016], ["O", "2a", 0, 0, 0], ["O", "4e", 0.3943, 0.5477, 0.3151]], "relaxed_in": "r²SCAN", "starting_structure": "a calculated one, made by putting other elements into a structure from the Materials Project or the Crystallography Open Database and relaxing it with the learned potential PET-OMat"}, "values": {"band_gap_eV": 4.76, "gap_type": "indirect", "valence_top_at": "near k = (0.48, 0, −0.26)", "conduction_bottom_at": "Γ", "least_direct_gap_eV": 4.87, "least_direct_gap_at": "Γ", "band_gap_with_spin_orbit_eV": 4.76}, "ground_state": {"method": "r²SCAN", "program": "dft", "energy_above_hull_meV_per_atom": 25, "band_gap_eV": 3.8, "magnetic_order": "none"}, "notes_on_the_results": {"notes": ["Spin–orbit coupling doesn't change the gap in r²SCAN on this structure, and so is taken not to change HSE06's.", "The remaining notes are on the crystal's structure and ground state.", "The crystal lies 25 meV per atom above another structure of this formula, one built by analogy with a form of Rb₂Fe₂O₃, in space group Pnma."]}, "run_times": {"this_property": ["HSE06 single point with band energies (14 atoms, 24 k-points, bands at 5 k-points): 11 s on 16 vCPUs (AMD EPYC).", "r²SCAN+SOC single point with band energies (14 atoms, 40 k-points, with a search for the band edges over many further k-points): 7 s on 16 vCPUs (AMD EPYC).", "Together these used 4.8 vCPU-minutes.", "Of these, the runs added for a study of the band edges with spin–orbit coupling (methods run: r²SCAN+SOC) used 1.9 vCPU-minutes.", "A calculation may also rest on runs that weren't added for it."]}}